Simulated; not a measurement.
{"material": "amorphous SiO₂/largely crystalline HfO₂ with an oxide layer of 50% Al and 50% Dy", "family": "dipole layers between amorphous silica and largely crystalline hafnia", "design": {"dopant": "Al", "codopant": "Dy", "share": 50}, "added_cations_1e14_per_cm2": {"Al": 3.63, "Dy": 3.63}, "method": "Learned potentials made this structure. NEP89 quenched the two films, and PET-MAD relaxed them, and then, with every mass set to 25 u, melted the middle of the stack at 5000 K, held it at 3200 K for 4.5 ps, cooled it to 1400 K in 9 ps and then to 100 K, and relaxed it. r²SCAN in our DFT code at 500 eV (PAW, Γ point, dipole correction) then relaxed it for up to 12 steps, towards 0.12 eV/Å. Atoms tagged 0 stayed where the potentials put them, and those tagged 2 moved as one body. The undoped stacks' and crystalline oxides' values were calculated beforehand in our DFT code, with the same PAW files. A threshold shift is the vacuum step of a blank, which is the same stack with a layer of HfO₂, less this stack's. The learned potential is poor for open 4f shells, so it melted Y in place of Dy, and only the DFT relaxation tells the two apart. There Dy is trivalent, with its 4f electrons held in the core, so their levels are left out of the gap.", "check_against_measurements": "This method missed its check: for six elements, differences between mean shifts were 0.32 V off, where 0.25 was allowed and predicting no change gives 0.44. That supports a large change's direction, and not its size. The other quantities are unchecked. Measured with Al alone, in other stacks: +40 mV for each 10¹⁴/cm² (Suarez-Segovia et al., IEEE Electron Device Letters), and +0.12 V for 0.56 nm of its oxide (Zheng et al., IEEE Transactions on Electron Devices, 2022). Measured with Dy alone, in other stacks: about −0.25 V from a 1 nm cap, of which an unknown share reached the interface (Van Elshocht et al., Journal of Vacuum Science and Technology B 27, 209, 2009).", "limits": "There is no silicon channel, gate metal or fixed charge, and the layer was put at the interface by hand. The potentials have no explicit long-range electrostatics. PET-MAD's energies favour large dipoles more than r²SCAN's do, so it probably exaggerates differences between layers. The slab's free faces can set its gap. The melt's height is fixed by an assumed volume for each oxide, which the added thickness mostly repeats.", "note": "This is one small glass. Its step scatters from glass to glass by 0.6 to 1.2 V, depending on the layer, so only the mean of many is a prediction. A state's shares are as our DFT code divides it among the atoms, and another division would give other shares.", "caution": "Some of these results are doubtful; see the notes after them.", "zero_of_the_shifts": "The blank only adds HfO₂ to HfO₂, which should shift nothing, yet its vacuum step lies 0.26 ± 0.05 V from that of the stack with no layer, for an unknown cause. So the zero of these shifts is unsure by about that much, and those from the blank were mostly more negative than the measured ones. This layer's mean shift is negative from the blank and positive from the stack with no layer, so the calculation doesn't show which way it moves a threshold.", "threshold_shift_of_all_cells_V": {"mean": -0.203, "standard_error": 0.077, "cells": 127, "mean_from_the_stack_with_no_layer": 0.067}, "r2SCAN": {"vacuum_step_hafnia_less_silica_eV": -1.346, "slab_gap_eV": 4.33, "highest_filled_state_shares": {"O": 0.95, "Si": 0.0, "Hf": 0.05, "Dy": 0.0, "Al": 0.0}, "lowest_empty_state_shares": {"O": 0.57, "Si": 0.01, "Hf": 0.34, "Dy": 0.04, "Al": 0.04}, "threshold_shift_V": 0.292, "largest_force_left_eV_per_angstrom": 0.092, "dopants": {"Al": {"effective_coordination_number": 3.95, "oxygen_bond_angstrom": 1.757, "share_of_its_oxygens_on_Si": 0.36, "share_of_its_oxygens_on_Hf": 0.64}, "Dy": {"effective_coordination_number": 4.61, "oxygen_bond_angstrom": 2.22, "share_of_its_oxygens_on_Si": 0.53, "share_of_its_oxygens_on_Hf": 0.63}}, "Si_O_Si_bridges": 41, "oxygens_on_one_Si": 14, "O_O_bonds": 0}, "structure_from_the_learned_potentials": {"cell_angstrom": [10.5, 10.5, 29.0], "elements": "O Si O O O Si Si Si Si O O Si O O Si O O Si O O O Si O O O O O Si Si Si O O O O O Si O Si O Si O O O Si Si O O O Si Si O O Si O Si O O O O O O Si O O Si O O O O O O Si Hf O O Hf O Hf O Hf O O Hf O Hf O O O O O Hf Hf Hf O O Hf O O O Hf O Hf O Hf O O O O Hf Hf Hf Hf O Hf O O O Hf O O O O O Hf O Hf O O O O Hf O O O O Hf O O O O O Hf O O Dy O O Dy Al O Al Al O O Al O O O Dy O O O O Dy", "tags": "00010110100001111010110111100011010001011100000110011110100001100101011122221121112222111111222122112222111122111222211221212211111221112122221111111111111111111111", "positions_angstrom": [[9.705, 2.914, 5.348], [5.353, 4.503, 6.759], [2.316, 9.972, 5.873], [6.175, 3.855, 10.818], [0.91, 6.389, 7.689], [0.355, 7.97, 10.77], [6.624, 9.606, 11.093], [0.956, 6.766, 6.09], [9.493, 8.14, 16.566], [6.154, 0.969, 7.955], [7.594, 1.298, 5.787], [10.492, 2.656, 8.499], [0.578, 3.699, 7.403], [7.54, 8.764, 10.094], [3.621, 1.879, 11.315], [1.629, 7.254, 10.1], [0.726, 9.53, 10.471], [9.18, 1.547, 6.125], [5.424, 10.1, 10.147], [6.654, 5.392, 6.38], [0.729, 3.751, 11.686], [1.282, 0.922, 12.824], [1.204, 1.643, 8.877], [4.553, 1.385, 12.566], [4.19, 7.127, 13.386], [7.604, 0.253, 11.703], [9.04, 5.038, 11.985], [7.882, 5.614, 7.385], [3.874, 9.891, 6.41], [2.011, 6.292, 8.875], [0.249, 7.72, 12.353], [6.77, 6.266, 10.174], [5.508, 2.968, 6.242], [2.175, 5.498, 12.588], [10.183, 0.298, 5.776], [0.75, 9.684, 6.339], [4.953, 0.424, 5.707], [7.957, 7.297, 9.646], [9.308, 1.839, 7.724], [2.144, 4.455, 11.307], [9.576, 0.724, 9.934], [3.384, 3.474, 11.545], [0.666, 5.363, 5.267], [6.073, 1.426, 6.389], [3.725, 6.947, 6.572], [9.153, 5.271, 6.541], [5.13, 4.514, 8.38], [2.183, 4.901, 9.737], [9.704, 3.798, 11.187], [10.303, 4.247, 6.082], [4.221, 5.457, 6.115], [9.866, 3.631, 9.612], [0.516, 0.139, 9.305], [8.957, 1.282, 16.586], [6.342, 4.75, 9.528], [3.804, 10.355, 7.974], [8.743, 2.572, 11.685], [2.442, 7.147, 5.636], [4.506, 8.368, 6.335], [0.769, 9.697, 7.972], [0.193, 8.203, 5.873], [5.714, 7.706, 13.541], [6.084, 8.717, 12.345], [7.91, 7.113, 8.036], [4.909, 0.551, 8.924], [2.158, 1.165, 11.448], [7.689, 4.542, 8.607], [4.19, 1.713, 9.803], [3.37, 6.848, 8.168], [1.91, 10.176, 13.575], [9.523, 7.257, 10.101], [9.031, 0.965, 11.451], [0.994, 6.604, 23.295], [0.986, 2.601, 21.727], [0.994, 5.127, 21.911], [4.492, 1.35, 23.307], [4.6, 0.881, 18.436], [2.847, 0.641, 17.329], [2.744, 5.453, 23.727], [1.169, 3.416, 19.443], [7.781, 6.079, 19.135], [6.991, 2.425, 13.952], [6.242, 4.013, 22.201], [6.244, 0.201, 23.733], [0.99, 1.346, 23.307], [7.99, 10.38, 21.913], [6.217, 3.622, 20.024], [2.871, 4.075, 20.15], [0.162, 7.434, 17.533], [2.341, 1.92, 18.937], [3.385, 5.38, 14.246], [4.275, 2.662, 19.448], [7.992, 6.602, 23.298], [4.489, 7.85, 21.72], [0.992, 10.382, 21.906], [6.181, 5.052, 18.329], [2.741, 2.643, 23.681], [7.987, 2.603, 21.721], [8.25, 8.609, 17.57], [7.79, 2.63, 15.871], [6.245, 7.893, 23.675], [7.991, 1.351, 23.305], [4.493, 10.378, 21.918], [2.742, 4.011, 22.205], [9.738, 3.542, 20.02], [3.045, 9.448, 16.431], [7.653, 0.889, 19.149], [6.172, 1.408, 16.059], [6.242, 9.264, 22.203], [9.741, 9.267, 22.191], [5.056, 2.03, 14.373], [1.803, 6.141, 16.971], [7.574, 3.534, 17.69], [4.493, 6.597, 23.302], [2.736, 7.896, 23.672], [9.734, 2.647, 23.683], [7.988, 7.852, 21.712], [1.081, 8.574, 19.217], [2.524, 7.215, 18.537], [9.743, 5.458, 23.725], [4.491, 5.126, 21.912], [2.104, 4.367, 15.439], [9.742, 7.898, 23.662], [4.379, 7.998, 19.517], [4.489, 2.599, 21.722], [2.741, 9.264, 22.197], [3.73, 6.487, 16.028], [6.391, 6.16, 16.541], [9.74, 8.788, 20.035], [6.256, 8.914, 20.024], [7.97, 7.923, 19.567], [9.743, 0.203, 23.723], [6.242, 5.451, 23.726], [0.928, 10.198, 18.102], [2.786, 9.232, 20.073], [7.974, 2.699, 19.561], [2.738, 0.201, 23.726], [4.981, 6.197, 19.343], [7.992, 5.13, 21.91], [0.994, 7.852, 21.709], [6.239, 2.644, 23.676], [9.74, 4.015, 22.206], [1.051, 4.619, 17.934], [4.649, 3.781, 17.935], [7.048, 4.216, 12.725], [4.822, 4.022, 14.081], [6.762, 6.437, 13.712], [2.663, 8.594, 14.56], [5.162, 7.468, 16.386], [5.624, 8.457, 14.99], [7.604, 6.041, 15.276], [10.419, 0.363, 16.733], [1.4, 2.254, 13.73], [3.493, 1.818, 15.691], [1.926, 2.618, 15.309], [9.018, 7.057, 15.425], [1.42, 6.818, 15.009], [10.138, 9.404, 15.825], [10.491, 6.061, 13.526], [1.129, 1.599, 16.469], [8.273, 4.473, 14.925], [5.223, 8.521, 17.744], [10.2, 0.631, 12.504], [6.49, 10.417, 17.666]]}, "structure_after_r2SCAN": {"cell_angstrom": [10.5, 10.5, 29.0], "elements": "O Si O O O Si Si Si Si O O Si O O Si O O Si O O O Si O O O O O Si Si Si O O O O O Si O Si O Si O O O Si Si O O O Si Si O O Si O Si O O O O O O Si O O Si O O O O O O Si Hf O O Hf O Hf O Hf O O Hf O Hf O O O O O Hf Hf Hf O O Hf O O O Hf O Hf O Hf O O O O Hf Hf Hf Hf O Hf O O O Hf O O O O O Hf O Hf O O O O Hf O O O O Hf O O O O O Hf O O Dy O O Dy Al O Al Al O O Al O O O Dy O O O O Dy", "tags": "00010110100001111010110111100011010001011100000110011110100001100101011122221121112222111111222122112222111122111222211221212211111221112122221111111111111111111111", "positions_angstrom": [[9.705, 2.914, 5.348], [5.353, 4.503, 6.759], [2.316, 9.972, 5.873], [6.189, 3.833, 10.79], [0.91, 6.389, 7.689], [0.374, 7.974, 10.783], [6.669, 9.615, 11.016], [0.956, 6.766, 6.09], [9.79, 8.022, 16.407], [6.154, 0.969, 7.955], [7.594, 1.298, 5.787], [10.492, 2.656, 8.499], [0.578, 3.699, 7.403], [7.571, 8.808, 9.983], [3.644, 1.861, 11.302], [1.635, 7.242, 10.102], [0.76, 9.529, 10.471], [9.18, 1.547, 6.125], [5.419, 10.094, 10.135], [6.654, 5.392, 6.38], [0.782, 3.732, 11.668], [1.296, 0.893, 12.798], [1.204, 1.643, 8.877], [4.598, 1.337, 12.515], [4.358, 7.038, 13.234], [7.619, 0.27, 11.65], [9.108, 5.059, 11.911], [7.882, 5.614, 7.385], [3.874, 9.891, 6.41], [2.011, 6.292, 8.875], [0.315, 7.699, 12.361], [6.792, 6.269, 10.18], [5.508, 2.968, 6.242], [2.25, 5.504, 12.509], [10.183, 0.298, 5.776], [0.75, 9.684, 6.339], [4.953, 0.424, 5.707], [7.972, 7.307, 9.638], [9.308, 1.839, 7.724], [2.193, 4.436, 11.267], [9.596, 0.716, 9.918], [3.427, 3.46, 11.553], [0.666, 5.363, 5.267], [6.073, 1.426, 6.389], [3.725, 6.947, 6.572], [9.153, 5.271, 6.541], [5.13, 4.514, 8.38], [2.204, 4.885, 9.704], [9.763, 3.806, 11.158], [10.303, 4.247, 6.082], [4.221, 5.457, 6.115], [9.89, 3.662, 9.585], [0.535, 0.134, 9.302], [9.19, 1.086, 16.319], [6.345, 4.754, 9.521], [3.804, 10.355, 7.974], [8.8, 2.583, 11.646], [2.442, 7.147, 5.636], [4.506, 8.368, 6.335], [0.769, 9.697, 7.972], [0.193, 8.203, 5.873], [5.868, 7.636, 13.412], [6.198, 8.671, 12.238], [7.91, 7.113, 8.036], [4.909, 0.551, 8.924], [2.163, 1.188, 11.425], [7.689, 4.542, 8.607], [4.192, 1.72, 9.784], [3.37, 6.848, 8.168], [1.969, 10.149, 13.498], [9.53, 7.28, 10.123], [9.053, 0.97, 11.429], [1.337, 6.499, 23.076], [1.328, 2.497, 21.508], [1.336, 5.022, 21.692], [4.835, 1.245, 23.088], [4.91, 0.744, 18.228], [3.118, 0.485, 17.19], [3.086, 5.348, 23.508], [1.504, 3.233, 19.27], [8.094, 5.97, 18.92], [7.165, 2.354, 13.795], [6.584, 3.908, 21.982], [6.587, 0.097, 23.514], [1.333, 1.242, 23.088], [8.333, 10.275, 21.694], [6.541, 3.531, 19.816], [3.206, 3.938, 19.93], [0.416, 7.291, 17.396], [2.687, 1.739, 18.818], [3.56, 5.3, 14.103], [4.618, 2.527, 19.244], [8.335, 6.498, 23.078], [4.831, 7.746, 21.5], [1.335, 10.277, 21.686], [6.487, 4.949, 18.122], [3.083, 2.539, 23.462], [8.33, 2.498, 21.502], [8.544, 8.524, 17.375], [8.06, 2.506, 15.672], [6.587, 7.788, 23.456], [8.334, 1.246, 23.086], [4.836, 10.273, 21.699], [3.085, 3.906, 21.986], [10.069, 3.43, 19.818], [3.259, 9.315, 16.218], [7.973, 0.817, 18.935], [6.415, 1.356, 15.929], [6.584, 9.16, 21.984], [10.084, 9.163, 21.972], [5.254, 1.975, 14.278], [2.061, 6.012, 16.837], [7.9, 3.435, 17.479], [4.835, 6.493, 23.083], [3.078, 7.791, 23.453], [10.077, 2.542, 23.464], [8.33, 7.748, 21.493], [1.392, 8.432, 19.068], [2.816, 7.081, 18.384], [10.086, 5.353, 23.506], [4.834, 5.022, 21.693], [2.342, 4.26, 15.313], [10.085, 7.793, 23.443], [4.691, 7.882, 19.325], [4.831, 2.494, 21.503], [3.083, 9.159, 21.978], [3.958, 6.367, 15.87], [6.614, 6.112, 16.379], [10.05, 8.682, 19.841], [6.587, 8.808, 19.806], [8.286, 7.809, 19.363], [10.086, 0.098, 23.504], [6.585, 5.346, 23.506], [1.2, 10.052, 17.951], [3.111, 9.142, 19.854], [8.304, 2.618, 19.348], [3.08, 0.096, 23.507], [5.272, 6.08, 19.114], [8.334, 5.025, 21.691], [1.337, 7.747, 21.489], [6.582, 2.539, 23.457], [10.083, 3.91, 21.987], [1.371, 4.462, 17.784], [4.992, 3.628, 17.715], [7.143, 4.197, 12.651], [5.019, 3.957, 13.974], [6.947, 6.394, 13.584], [2.744, 8.496, 14.365], [5.348, 7.396, 16.223], [5.797, 8.394, 14.844], [7.816, 5.98, 15.123], [10.684, 0.227, 16.587], [1.373, 2.2, 13.743], [3.677, 1.706, 15.555], [2.108, 2.523, 15.25], [9.266, 6.954, 15.272], [1.621, 6.686, 14.897], [10.499, 9.252, 15.665], [10.602, 5.974, 13.472], [1.357, 1.526, 16.459], [8.466, 4.41, 14.76], [5.473, 8.456, 17.564], [10.207, 0.608, 12.486], [6.799, 10.311, 17.473]]}, "notes_on_the_results": {"known_limit": "Where our DFT code holds a lanthanide's 4f shell in the core, it uses pslibrary's PAW files with an added f projector. That projector was set by agreement with VASP, so a repeat in VASP isn't wholly independent. "}, "run_times": ["melt and quench of 2 cells with the learned potential PET-MAD, 64 runs (164 atoms): 2,225 to 6,183 s each on 4 vCPUs (AMD EPYC, Intel Xeon).", "r²SCAN relaxation in our DFT code, 128 runs (164 atoms): 113 to 864 s each on 16 vCPUs (AMD EPYC, Intel Xeon).", "HSE06 single point in our DFT code, 4 runs (164 atoms): 510 to 821 s each on 16 vCPUs (AMD EPYC, Intel Xeon)."]}